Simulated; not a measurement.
{"formula": "ScSbO4", "space_group": "I4_1md", "property": "orbital make-up of the electronic states", "method": {"name": "r²SCAN, with Löwdin's projections of the states", "program": "our DFT code", "known_error": "In our tests on 61 crystals, our DFT code and VASP agreed within 0.05 eV on a centre and 1 point on a share nine times in ten, but another choice of orbitals often changes a share by 10 to 60% of itself, and typically moves a centre by 0.1 eV, or by 0.3 for an early metal's d and 0.7 for a metal's p."}, "notes": ["Our DFT code projects the states on free atoms' orbitals, made orthogonal by Löwdin's method, and our own script averages over energy, so counts and shares are approximate.", "A shell's centre is the mean energy of the middle 80% of its filled states, over all its element's atoms, and its marks are the means around their 10% and 90% points. Its count includes its share of the bonds, so a formally empty shell has one too.", "What a shell has below the lowest energy that is counted, as in the 2s bands of N, O and F, is left out, so its count can be short.", "Energies are from the valence-band top, and states are counted down to −12 eV, or −17 for Sb 5s. A shell may have gaps between its marks, so its centre is a mean and needn't be a level. Weight in a distant band can pull a mark far out, and the centre too.", "The shares of the highest filled and the lowest empty state are means over any states that are degenerate with them. Those within 0.3 eV can differ, since a flatter band nearby can outweigh that state.", "The rest of the states lies in shells that aren't named, such as most elements' outer s, or in no orbital, as between the atoms. Most metals' empty p shells aren't projected on, so their neighbours' counts and shares take in part of that weight.", "The d shell of Sc is wide enough to take in part of the neighbours' states, so its weight in the filled states can be too high.", "These states are calculated without spin–orbit coupling, which would split Sb 5p.", "The remaining notes are on the crystal's structure and ground state.", "The gap in r²SCAN is typically 20 to 30% too narrow, by our tests."], "structure": {"cell": {"a": 6.675, "c": 6.382}, "sites": [["Sc", "4a", 0, 0, 0], ["Sb", "4a", 0, 0, 0.4827], ["O", "8b", 0, 0.1926, 0.7264], ["O", "8b", 0, 0.1941, 0.2566]], "relaxed_in": "r²SCAN", "starting_structure": "a calculated one from the Open Quantum Materials Database"}, "values": {"filled_shells": {"Sc 3d": {"electrons_per_atom": 1.1, "centre_eV": -2.87, "lower_mark_eV": -5.2, "upper_mark_eV": -1.3}, "Sb 5s": {"electrons_per_atom": 0.7, "centre_eV": -8.22, "lower_mark_eV": -9.4, "upper_mark_eV": -6.3}, "Sb 5p": {"electrons_per_atom": 1.1, "centre_eV": -4.87, "lower_mark_eV": -6.5, "upper_mark_eV": -3.3}, "O 2p": {"electrons_per_atom": 5.0, "centre_eV": -2.53, "lower_mark_eV": -5.6, "upper_mark_eV": -0.8}}, "shares_within_0.3_eV_of_the_valence_band_top_percent": {"O 2p": 98, "Sc 3d": 1, "the rest": 1}, "shares_within_0.3_eV_of_the_conduction_band_bottom_percent": {"Sb 5s": 35, "O 2p": 24, "Sb 5p": 7, "Sc 3d": 6, "the rest": 27}, "shares_of_the_highest_filled_state_percent": {"O 2p": 99, "the rest": 1}, "shares_of_the_lowest_empty_state_percent": {"Sb 5s": 36, "O 2p": 21, "Sb 5p": 7, "Sc 3d": 6, "the rest": 30}}, "ground_state": {"method": "r²SCAN", "program": "our DFT code", "energy_above_hull_meV_per_atom": 23, "magnetic_order": "none"}, "notes_on_the_results": {"notes": ["The remaining notes are on the crystal's structure and ground state.", "The crystal lies 23 meV per atom above another structure of this formula, one from OQMD in space group P2_1/c."]}, "run_times": {"this_property": ["Our DFT code, r²SCAN single point with density of states (12 atoms, 6×6×6 k-mesh, 12×12×12 k-mesh for the density of states): 12 s on 16 vCPUs (AMD EPYC)."]}}